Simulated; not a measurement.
{"film": "amorphous In–Zn oxide (In:Zn = 1:1)", "defect": "none", "method": "Plane-wave PAW DFT in VASP 6.6.1, with the potentials In_d, Ga_d_GW, Zn, O and H, at 450 eV, in a periodic amorphous cell of about 72 metal atoms, made self-consistent at the one k-point (¼, ¼, ¼). Each run begins with a rough one in PBEsol, which in a charged cell gives a BRMIX warning, as it starts from neutral atoms. Every run is a single point at a structure that r²SCAN relaxed in our DFT code, in a cell that a learned potential had quenched. r²SCAN and LAK are meta-GGAs, and HSE06 is a screened hybrid. A quadrupole coupling, as NMR sees it, is C_Q = eQV_zz/h, where V_zz is the largest principal value in size of the electric field gradient at the nucleus, with the atoms at rest and no spin. η is that tensor's asymmetry, from 0 to 1, and near 1 the sign of C_Q means little. Q is 2.85783 for ²H, −25.58 for ¹⁷O, 772 for ¹¹⁵In, 107 for ⁷¹Ga and 122 for ⁶⁷Zn, in mb (Pyykkö, Mol. Phys. 116, 1328, 2018), the last good to 8%. The cores are frozen, so their polarisation is left out. Semicore r²SCAN frees the s and p shells under the metals' d shells, with their _sv_GW potentials at 520 eV. In, Ga and Zn count as bonded to O within 2.65, 2.35 and 2.5 Å, and to H within 2.45, 2.2 and 2.25, and H to O within 1.3.", "film's_making": "The film is modelled by 7 cubic, periodic and stoichiometric cells of 162 atoms, with no surface and no hydrogen of their own. A learned potential cooled each from a melt, at 10 K/ps from 1,900 to 700 K, at no pressure. 5 more of this film's cells were dropped for beginning to crystallise. r²SCAN relaxed the cells to zero pressure, though a cube keeps a shear stress of about 1 GPa, and aged them: it put a vacancy (neutral, and +2) or a proton at each O, or a hydride beside each metal atom, relaxed, undid that and relaxed again, and kept any form that was over 0.04 eV lower with no O–O or metal–metal bond. A wider search can still find lower ones. A sputtered or ALD film isn't made so, and its structure may differ.", "known_errors": "Against PySCF's r²SCAN with all electrons in 11 small molecules, the gradients at In, Ga and Zn were on average 10 to 12% too small with the usual potentials, and 2 to 4% with semicore ones, which free the next s and p shells. With either they were about 4% too small at O, and 3% too large at H. In four cells of amorphous InGaZnO₄, semicore potentials raised In's by 10%, Ga's by 9% and Zn's by 4%. No value here is corrected for that. In five defects' cells with the usual potentials, a cutoff of 600 eV or four k-points moved an element's in r²SCAN by under 1% on average. No larger cell was tried, and no second code has repeated a film.", "lab_check": "Against seven measured couplings of Zn, Ga and O in crystalline oxides and hydroxides, r²SCAN's median miss was 20%, which misses our bar of 15%, LAK's 20% and HSE06's 18%. r²SCAN's were 20 to 26% too small at three Ga, 43% at the one Zn, and up to 17% too large at three O. With semicore potentials, which we tried afterwards, its median miss was 18%. We found none at In or H, or in a film.", "series": "Quadrupole couplings: perfect cells of amorphous In–Zn oxide (In:Zn = 1:1)", "cell": {"name": "cell 3", "atoms": "In36 Zn36 O90", "side_Å": 12.68, "film's_density_g/cm³": 6.32}, "¹¹⁵In": {"columns": "the atom (and its neighbours), its shortest and longest bonds in Å, C_Q in MHz in r²SCAN, LAK, HSE06 and semicore r²SCAN, and η in r²SCAN", "rows": ["0 (5 O) 2.07 2.32 184 183 195 193 0.46", "1 (5 O) 2.13 2.31 137 135 143 159 0.73", "2 (5 O) 2.08 2.33 -285 -283 -301 -303 0.97", "3 (6 O) 2.06 2.34 -268 -268 -281 -271 0.38", "4 (6 O) 2.10 2.49 -224 -223 -236 -245 0.76", "5 (5 O) 2.10 2.21 -98 -97 -105 -105 0.66", "6 (6 O) 2.11 2.36 204 203 215 229 0.32", "7 (6 O) 2.11 2.23 -121 121 -127 -140 1.00", "8 (5 O) 2.00 2.42 -297 -295 -316 -315 0.48", "9 (6 O) 2.12 2.62 -222 -220 -235 -246 0.70", "10 (5 O) 2.08 2.24 297 292 312 320 0.77", "11 (6 O) 2.11 2.31 166 164 176 178 0.92", "12 (5 O) 2.07 2.33 237 236 250 255 0.86", "13 (5 O) 1.99 2.23 -143 -143 -152 -149 0.65", "14 (6 O) 2.16 2.25 122 121 129 125 0.68", "15 (5 O) 2.08 2.27 -130 -129 -138 -140 0.36", "16 (6 O) 2.09 2.31 217 216 228 226 0.53", "17 (6 O) 2.08 2.30 -190 -191 -200 -203 0.24", "18 (5 O) 2.04 2.34 -288 -286 -303 -307 0.19", "19 (6 O) 2.15 2.23 -109 -107 -114 -112 0.85", "20 (6 O) 2.16 2.38 -145 -144 -155 -168 0.85", "21 (6 O) 2.13 2.37 220 218 232 242 0.45", "22 (5 O) 2.04 2.28 -383 -381 -406 -403 0.66", "23 (6 O) 2.11 2.46 220 219 233 241 0.57", "24 (6 O) 2.12 2.57 -218 -215 -231 -231 0.84", "25 (6 O) 2.11 2.47 103 102 110 118 0.47", "26 (5 O) 2.07 2.18 278 277 294 304 0.52", "27 (6 O) 2.06 2.58 266 264 279 282 0.93", "28 (5 O) 2.09 2.19 142 140 153 166 0.90", "29 (6 O) 2.09 2.28 -121 -120 -128 -139 0.96", "30 (6 O) 2.11 2.38 -161 -159 -170 -165 0.22", "31 (5 O) 2.09 2.16 286 285 303 317 0.36", "32 (5 O) 2.03 2.21 -118 -117 -123 -127 0.23", "33 (6 O) 2.12 2.41 202 201 212 203 0.45", "34 (6 O) 2.14 2.32 -102 -101 -108 -125 0.87", "35 (6 O) 2.11 2.28 155 152 163 164 0.73"], "mean_size_of_C_Q_MHz": {"all": {"r²SCAN": 196, "LAK": 195, "HSE06": 207, "semicore r²SCAN": 212}, "the 15 with 5 O": {"r²SCAN": 220, "LAK": 219, "HSE06": 233, "semicore r²SCAN": 238}, "the 21 with 6 O": {"r²SCAN": 179, "LAK": 178, "HSE06": 189, "semicore r²SCAN": 193}}}, "⁶⁷Zn": {"columns": "the atom (and its neighbours), its shortest and longest bonds in Å, C_Q in MHz in r²SCAN, LAK, HSE06 and semicore r²SCAN, and η in r²SCAN", "rows": ["36 (4 O) 1.87 2.09 -25.3 -25.5 -26.5 -25.9 0.65", "37 (4 O) 1.93 2.07 15.4 15.6 15.8 15.8 0.86", "38 (4 O) 1.92 2.02 22.4 22.7 22.8 23.0 0.66", "39 (4 O) 1.91 2.02 11.1 11.4 11.5 10.6 0.74", "40 (5 O) 1.93 2.13 9.1 9.2 9.8 9.0 0.87", "41 (5 O) 2.04 2.15 15.1 15.4 14.9 16.0 0.17", "42 (4 O) 1.95 2.04 16.8 17.1 17.4 16.8 0.86", "43 (5 O) 1.96 2.25 -17.1 -17.5 -17.7 -18.0 0.68", "44 (5 O) 1.95 2.27 19.1 19.6 19.5 19.4 0.93", "45 (4 O) 1.93 2.01 -17.1 -17.3 -18.0 -17.8 0.55", "46 (4 O) 1.93 2.06 -15.0 -15.2 -15.5 -15.3 0.48", "47 (5 O) 1.93 2.27 -9.8 -10.0 -10.4 -9.4 0.28", "48 (5 O) 1.99 2.38 -13.3 -13.5 -13.9 -14.4 0.47", "49 (4 O) 1.96 2.06 17.9 18.4 18.2 18.6 0.47", "50 (4 O) 1.87 2.30 41.2 41.9 41.7 42.8 0.91", "51 (4 O) 1.95 2.16 50.3 51.4 50.3 53.3 0.45", "52 (5 O) 1.94 2.35 -20.7 -21.1 -21.4 -21.3 0.49", "53 (5 O) 1.93 2.48 -22.3 -22.7 -23.3 -23.8 0.24", "54 (4 O) 1.99 2.05 21.0 21.5 21.5 22.4 0.93", "55 (4 O) 1.91 2.06 -17.5 -17.8 -18.3 -17.8 0.69", "56 (5 O) 1.95 2.16 12.5 12.7 12.6 12.7 0.43", "57 (4 O) 1.94 2.10 24.0 24.4 24.4 25.3 0.94", "58 (4 O) 1.92 2.03 -12.5 -12.6 -12.6 -13.2 0.79", "59 (4 O) 1.92 2.03 20.2 20.6 20.6 20.5 0.60", "60 (4 O) 1.90 2.01 -15.9 -16.0 -16.8 -17.0 0.17", "61 (4 O) 1.93 1.98 29.0 29.5 29.3 30.2 0.25", "62 (4 O) 1.98 2.04 17.5 -17.9 -18.3 18.4 1.00", "63 (4 O) 1.96 2.27 20.8 21.3 -21.7 -21.4 0.99", "64 (4 O) 1.93 1.98 19.1 19.5 19.4 19.4 0.40", "65 (5 O) 1.93 2.24 -15.7 -15.9 -16.1 -15.5 0.81", "66 (4 O) 1.93 2.04 -16.1 -16.4 -16.8 -16.5 0.37", "67 (4 O) 1.90 2.13 24.2 24.7 24.5 24.9 0.68", "68 (4 O) 1.96 2.07 17.4 17.9 17.7 18.0 0.33", "69 (4 O) 1.98 2.16 13.3 13.7 13.6 13.7 0.36", "70 (4 O) 1.95 2.00 9.8 10.0 10.0 10.1 0.46", "71 (4 O) 1.88 2.02 15.9 16.1 -16.4 -16.7 0.99"], "mean_size_of_C_Q_MHz": {"all": {"r²SCAN": 18.9, "LAK": 19.3, "HSE06": 19.4, "semicore r²SCAN": 19.6}, "the 26 with 4 O": {"r²SCAN": 20.3, "LAK": 20.6, "HSE06": 20.8, "semicore r²SCAN": 21.0}, "the 10 with 5 O": {"r²SCAN": 15.5, "LAK": 15.8, "HSE06": 16.0, "semicore r²SCAN": 15.9}}}, "¹⁷O": {"columns": "the atom (and its neighbours), its shortest and longest bonds in Å, C_Q in MHz in r²SCAN, LAK, HSE06 and semicore r²SCAN, and η in r²SCAN", "rows": ["72 (In3Zn) 1.91 2.20 -1.45 -1.42 -1.50 -1.44 0.75", "73 (In2Zn2) 1.94 2.34 -1.75 -1.61 -1.98 -1.77 0.63", "74 (In3Zn) 2.14 2.41 3.84 3.57 4.10 3.85 0.69", "75 (InZn3) 1.93 2.17 -2.77 -2.60 -2.92 -2.76 0.96", "76 (In3Zn) 2.05 2.17 2.46 2.34 2.53 2.46 0.62", "77 (In2Zn2) 1.93 2.37 -1.63 -1.52 -1.77 -1.65 0.55", "78 (In3Zn) 2.03 2.23 -2.97 -2.79 -3.03 -2.94 0.69", "79 (In4) 2.09 2.45 -2.17 -2.06 -2.26 -2.15 0.57", "80 (InZn3) 1.93 2.12 2.84 2.70 2.96 2.83 0.25", "81 (In3Zn) 2.11 2.27 -2.78 -2.68 -2.91 -2.77 0.50", "82 (In2Zn) 1.93 2.11 4.29 4.04 4.54 4.27 0.45", "83 (In2Zn2) 1.92 2.49 1.52 1.33 1.62 1.51 0.50", "84 (In2Zn) 2.04 2.11 3.65 3.41 3.86 3.65 0.72", "85 (In4) 2.16 2.31 1.57 1.45 1.68 1.58 0.45", "86 (InZn3) 1.98 2.11 2.38 -2.27 -2.47 -2.37 1.00", "87 (InZn3) 1.92 2.11 1.72 1.66 1.81 1.72 0.13", "88 (In4) 2.11 2.32 -1.95 -1.79 -2.07 -1.95 0.31", "89 (InZn3) 1.93 2.25 2.57 2.45 2.66 2.55 0.13", "90 (InZn3) 1.98 2.16 -2.14 -1.96 -2.34 -2.15 0.90", "91 (InZn4) 1.94 2.36 3.09 3.04 3.10 3.06 0.31", "92 (In2Zn) 1.93 2.08 3.91 3.58 4.15 3.88 0.49", "93 (In4) 2.08 2.28 2.34 2.19 2.49 2.33 0.62", "94 (In3Zn) 1.93 2.27 2.11 1.99 2.16 2.08 0.38", "95 (InZn3) 1.93 2.22 -1.49 -1.41 -1.61 -1.49 0.29", "96 (In2Zn2) 1.95 2.48 5.70 5.23 6.01 5.69 0.34", "97 (In2Zn2) 1.98 2.38 1.70 1.71 1.68 1.69 0.26", "98 (In3Zn) 2.13 2.24 -1.93 -1.89 -2.01 -1.91 0.67", "99 (In3Zn) 2.12 2.35 3.63 3.38 3.86 3.62 0.48", "100 (InZn3) 1.91 2.18 1.92 1.92 1.88 1.90 0.48", "101 (In2Zn2) 1.87 2.18 1.83 1.75 1.91 1.83 0.19", "102 (In3Zn) 2.03 2.38 2.22 2.08 2.40 2.22 0.82", "103 (InZn3) 2.00 2.06 -2.49 -2.29 -2.67 -2.47 0.41", "104 (In2Zn2) 2.01 2.18 2.67 2.61 2.70 2.66 0.53", "105 (In3Zn) 1.96 2.32 3.06 2.92 3.17 3.05 0.35", "106 (In2Zn2) 1.96 2.25 3.79 3.55 4.00 3.78 0.75", "107 (In2Zn2) 1.98 2.18 3.57 3.34 3.78 3.56 0.88", "108 (In3) 2.07 2.15 2.67 2.37 2.91 2.67 0.38", "109 (In4) 2.10 2.31 5.70 5.32 6.00 5.70 0.38", "110 (In4) 2.12 2.33 2.37 2.31 2.46 2.37 0.89", "111 (In3Zn) 2.02 2.19 -3.02 -2.88 -3.17 -3.01 0.80", "112 (InZn3) 1.92 2.09 -2.02 -1.93 -2.15 -2.01 0.44", "113 (In3Zn) 1.92 2.20 -1.18 -1.15 -1.17 -1.16 0.70", "114 (InZn3) 1.95 2.17 -3.04 -2.94 -3.19 -3.03 0.77", "115 (In3Zn) 1.90 2.58 2.82 2.58 2.97 2.81 0.92", "116 (In2Zn2) 2.06 2.27 1.53 1.40 1.64 1.53 0.62", "117 (InZn3) 1.96 2.12 -2.04 -1.99 2.08 -2.01 0.96", "118 (In2Zn2) 1.97 2.16 -3.28 -3.10 -3.40 -3.26 0.75", "119 (In3Zn) 1.94 2.19 2.25 2.13 2.38 2.25 0.49", "120 (In2Zn2) 1.95 2.23 -2.33 -2.21 -2.45 -2.32 0.74", "121 (In2Zn2) 2.09 2.13 3.22 2.99 3.43 3.21 0.56", "122 (InZn3) 1.95 2.11 2.88 2.74 2.97 2.87 0.36", "123 (InZn3) 1.97 2.21 -1.70 -1.58 -1.78 -1.69 0.78", "124 (In4) 2.11 2.46 2.65 2.51 2.80 2.64 0.72", "125 (In2Zn2) 1.97 2.23 -1.83 -1.71 -1.92 -1.81 0.25", "126 (In2Zn2) 1.97 2.24 2.16 2.01 2.31 2.15 0.71", "127 (In3Zn) 2.06 2.30 -2.83 -2.68 -3.02 -2.83 0.82", "128 (In2Zn2) 2.01 2.19 -0.66 -0.56 -0.75 -0.67 0.33", "129 (In2Zn) 2.07 2.27 -3.65 -3.42 3.88 -3.66 0.99", "130 (In2Zn2) 1.93 2.15 2.78 2.58 2.94 2.76 0.21", "131 (Zn4) 1.93 2.04 2.43 2.35 2.47 2.41 0.27", "132 (InZn3) 1.99 2.13 -2.84 -2.67 -3.05 -2.82 0.68", "133 (In2Zn2) 1.94 2.30 2.51 2.25 2.74 2.51 0.77", "134 (Zn4) 1.91 1.95 2.59 2.50 2.65 2.57 0.28", "135 (In3Zn) 1.95 2.16 1.57 1.44 1.69 1.56 0.92", "136 (In3Zn) 2.07 2.20 1.24 1.16 1.36 1.24 0.93", "137 (In3Zn) 1.95 2.31 1.95 1.83 2.01 1.93 0.57", "138 (In3Zn) 2.04 2.22 -2.05 -1.87 -2.16 -2.03 0.44", "139 (In3Zn) 1.97 2.22 -1.88 -1.80 -1.95 -1.87 0.53", "140 (In3Zn) 1.95 2.30 -1.83 -1.76 -1.83 -1.80 0.49", "141 (In2Zn2) 2.01 2.31 -1.77 -1.65 -1.85 -1.75 0.68", "142 (InZn3) 1.95 2.15 2.83 2.80 2.87 2.81 0.41", "143 (InZn3) 1.98 2.10 -2.11 -2.07 2.18 2.09 0.99", "144 (In3Zn) 2.06 2.27 -1.92 -1.84 -2.04 -1.91 0.37", "145 (In3Zn) 1.98 2.17 1.96 1.86 2.09 1.95 0.53", "146 (In3Zn) 1.98 2.33 3.10 2.90 3.22 3.07 0.62", "147 (Zn4) 1.88 1.99 1.63 1.60 1.68 1.63 0.08", "148 (In4Zn) 2.00 2.62 3.39 3.22 3.55 3.38 0.43", "149 (In2Zn2) 1.90 2.24 -1.60 -1.56 -1.66 -1.60 0.57", "150 (In2Zn) 2.02 2.22 2.21 2.05 2.38 2.21 0.88", "151 (In4) 2.08 2.29 1.77 1.61 1.87 1.76 0.78", "152 (In3Zn2) 1.98 2.57 -3.13 -3.00 -3.29 -3.10 0.38", "153 (In3Zn) 2.05 2.42 3.96 3.69 4.18 3.96 0.38", "154 (In3Zn) 2.04 2.23 2.28 2.08 2.46 2.29 0.69", "155 (In2Zn2) 1.96 2.23 1.88 1.83 1.93 1.89 0.68", "156 (InZn2) 1.90 2.11 2.22 2.10 2.26 2.20 0.15", "157 (In2Zn2) 2.02 2.34 -2.65 -2.53 -2.79 -2.64 0.85", "158 (In3Zn) 2.04 2.28 -1.94 -1.91 -2.00 -1.91 0.37", "159 (In2Zn) 1.93 2.13 5.27 4.92 5.53 5.26 0.62", "160 (In2Zn2) 2.08 2.21 1.55 1.42 1.71 1.56 0.38", "161 (InZn3) 1.87 2.27 3.11 2.84 3.31 3.10 0.62"], "mean_size_of_C_Q_MHz": {"all": {"r²SCAN": 2.51, "LAK": 2.36, "HSE06": 2.63, "semicore r²SCAN": 2.5}, "the 8 with 3 metals": {"r²SCAN": 3.48, "LAK": 3.24, "HSE06": 3.69, "semicore r²SCAN": 3.48}, "the 79 with 4 metals": {"r²SCAN": 2.38, "LAK": 2.25, "HSE06": 2.5, "semicore r²SCAN": 2.37}, "the 3 with 5 metals": {"r²SCAN": 3.2, "LAK": 3.09, "HSE06": 3.31, "semicore r²SCAN": 3.18}}}, "run_times": ["r²SCAN ground state, with core levels and field gradients, in VASP (162 atoms): 647 s on 16 vCPUs (AMD EPYC).", "LAK ground state, with core levels and field gradients, in VASP (162 atoms): 721 s on 16 vCPUs (Intel Xeon).", "HSE06 ground state, with core levels and field gradients, in VASP (162 atoms): 1,443 s on 16 vCPUs (Intel Xeon).", "semicore r²SCAN ground state, with core levels and field gradients, in VASP (162 atoms): 1,849 s on 16 vCPUs (AMD EPYC)."]}